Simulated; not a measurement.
{"formula": "Gd3VO7", "space_group": "C222_1", "property": "electronic permittivity and Born charges", "method": {"name": "HSE06 perturbation theory, with the ions held, on the structure from r²SCAN, in its magnetic order", "program": "dft", "known_error": "In our tests of HSE06 on 15 magnetic insulators, beside four in which it gave no value or didn't finish, the electronic permittivity was typically 6% from the measured one, and no crystal's mean error was much over 10%, except in two compounds of Eu, whose values were 20 and 51% too high."}, "notes": ["The indices and the reflectance, at normal incidence, hold well below the gap and above the vibrations, and the polarisability is by Clausius and Mossotti's relation. A single permittivity is a mean over directions, and the single index and the reflectance follow from the mean electronic permittivity. The principal indices are listed lowest first, and the birefringence is their spread.", "Tensors have x along a and y in the plane of a and b, and a Born tensor is that of the atom at its site's listed position, with a row for each direction of the field. An element's sites are numbered in the structure's order.", "The structure's stability wasn't tested in HSE06.", "The remaining notes are on the crystal's structure and ground state.", "The gap in r²SCAN is typically 20 to 30% too narrow, by our tests.", "r²SCAN can choose the wrong magnetic order, or give one to a crystal that really has none."], "caution": "Some of these results are doubtful; see the notes after them.", "structure": {"cell": {"a": 7.574, "b": 10.435, "c": 7.337}, "sites": [["Gd", "4a", 0.0502, 0, 0], ["Gd", "8c", 0.2306, 0.2726, 0.7631], ["V", "4a", 0.5086, 0, 0], ["O", "4b", 0, 0.1296, 0.25], ["O", "4b", 0, 0.556, 0.25], ["O", "4b", 0, 0.8604, 0.25], ["O", "8c", 0.1612, 0.3776, 0.0475], ["O", "8c", 0.1961, 0.3777, 0.4795]], "relaxed_in": "r²SCAN", "starting_structure": "a guess, made by putting other elements into another crystal's structure, and relaxing or resizing it with learned potentials"}, "values": {"electronic_permittivity": 4.88, "refractive_index": 2.21, "principal_refractive_indices": [2.176, 2.221, 2.232], "birefringence": 0.056, "reflectance_below_the_gap": 0.142, "electronic_polarisability_Å3_per_formula_unit": 19.5, "electronic_permittivity_tensor": [[4.73, 0, 0], [0, 4.93, 0], [0, 0, 4.98]], "born_charges_e": [{"site": "Gd1", "mean": 3.78, "tensor": [[3.82, 0, 0], [0, 3.48, 0.05], [0, 0.09, 4.04]]}, {"site": "Gd2", "mean": 4.2, "tensor": [[4.15, -0.35, -0.28], [-0.11, 4.74, -0.04], [-0.03, -0.28, 3.7]]}, {"site": "V", "mean": 7.18, "tensor": [[6.4, 0, 0], [0, 6.8, 0.05], [0, 1.66, 8.35]]}, {"site": "O1", "mean": -2.66, "tensor": [[-3.02, 0, 0.25], [0, -2.47, 0], [0.29, 0, -2.48]]}, {"site": "O2", "mean": -3.08, "tensor": [[-1.48, 0, 0.04], [0, -1.83, 0], [0.2, 0, -5.92]]}, {"site": "O3", "mean": -2.72, "tensor": [[-2.95, 0, 0.34], [0, -2.89, 0], [0.27, 0, -2.31]]}, {"site": "O4", "mean": -2.65, "tensor": [[-2.53, 1.81, -0.36], [1.77, -3.29, 0.33], [-0.43, 0.34, -2.13]]}, {"site": "O5", "mean": -2.8, "tensor": [[-3.0, 0.96, 0.12], [0.94, -3.0, -0.09], [0.36, -0.29, -2.41]]}]}, "ground_state": {"method": "r²SCAN", "program": "dft", "energy_above_hull_meV_per_atom": 75, "magnetic_order": "antiferromagnetic", "kind_of_order_is_decided_in_this_method": false}, "notes_on_the_results": {"notes": ["The field's k-mesh was a little too coarse. So HSE06's response is corrected by half of the change that PBEsol+U shows from that mesh to a converged one, since HSE06's electronic permittivity changed by about that share in our tests. Uncorrected, the mean electronic permittivity is 4.79.", "The remaining notes are on the crystal's structure and ground state.", "Learned potentials relaxed some other structures of this formula and put them higher, and DFT didn't calculate them, so one may still be lower.", "The magnetic order is undecided, since the lowest states are too close to rank with confidence.", "The gap depends on the order: in r²SCAN and on the same k-points, another state, with a net moment of 7.0 μB per formula unit, has a gap that is 0.13 eV narrower."]}, "run_times": {"this_property": ["HSE06 single point (22 atoms, 16 k-points, spin-polarised): 61 s on 16 vCPUs (AMD EPYC).", "HSE06 DFPT permittivity and Born charges with their ground state (22 atoms, 16 k-points, spin-polarised): 24 min on 32 vCPUs (AMD EPYC).", "PBEsol+U single point (22 atoms, 36 k-points, spin-polarised): 43 s on 4 vCPUs (AMD EPYC).", "PBEsol+U single point (22 atoms, 128 k-points, spin-polarised): 31 s on 16 vCPUs (AMD EPYC).", "PBEsol+U single point with band energies, 2 runs (22 atoms, 128 k-points, spin-polarised): 32 s (bands at 10 k-points) and 62 s (bands at 74 k-points) on 16 vCPUs (AMD EPYC).", "PBEsol+U DFPT permittivity and Born charges with their ground state (22 atoms, 16 k-points, spin-polarised): 2.7 min on 16 vCPUs (AMD EPYC).", "PBEsol+U DFPT permittivity and Born charges with their ground state (22 atoms, 60 k-points, 240-point k-mesh for the field's response in a reduced basis, spin-polarised): 8.4 min on 32 vCPUs (AMD EPYC).", "Together these used 19 vCPU-hours."]}}